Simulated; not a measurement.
{"material": "ErSb on 4H-SiC(0001)", "family": "contacts to silicon carbide", "design": {"semiconductor": "4H-SiC", "face": "(0001)", "contact": "ErSb"}, "name": "ErSb on 4H-SiC(0001)", "semiconductor": "4H-SiC", "semiconductor_face": "(0001)", "contact": "ErSb", "contact_structure": "rock salt", "contact_space_group": "Fm-3m", "spin": "none, so any magnetic order is left out", "terminating_element": null, "segregated_element": null, "method": "Periodic cells of alternating semiconductor and contact, each with two interfaces and its own orientation of the contact, which takes the strain. The learned potential PET-MAD chose each cell's endings and arrangement. Our DFT code then relaxed all but the semiconductor's middle in r²SCAN (PAW, 480 eV). A barrier joins r²SCAN's Fermi level to the bulk's HSE06 band edges through the electrostatic potential in that middle, with spin–orbit coupling in the valence edge. It is the named face's, and the interface energy is the mean of that face's and the opposite one's. The interface energy is against the bulk semiconductor and the strained contact, whose strain energy is the learned potential's, at the chemical potentials given, which are in the middle of any range that is left free, and against the pure element for any added atoms. That with no reservoir has each cell at the potentials that favour it least, of those that the two crystals allow. A relaxation has settled once its forces are under 0.12 eV/Å and the next step promises under 0.03 eV, or once they are under 0.35 eV/Å and two steps have gained under 0.03 eV.", "check_against_measurements": {"summary": "This method failed its comparison with measurements on such contacts. Against 8 published barriers of cleanly laid or reacted contacts on bare 6H-SiC, it was 0.39 eV off (root mean square), and 0.18 eV too high on average. Seven more, on oxygen-covered 3C-SiC, were 0.71 eV too low. Over all 15, the difference between two contacts was 0.51 eV off, which is worse than the 0.41 eV of predicting none, and had the right sign in only 12 of 23 pairs that differ by 0.2 eV or more. Most compounds, and interface energies, are unchecked. The calculated gaps are 0.11 to 0.14 eV under the measured ones in Hara's thesis (Kyoto University). So these values are this method's, and aren't known to be a real contact's.", "properties": {}}, "known_limit": "Where our DFT code holds a lanthanide's 4f shell in the core, it uses pslibrary's PAW files with an added f projector. That projector was set by agreement with VASP, so a repeat in VASP isn't wholly independent.", "notes": ["on this polar face the barrier is rough, as the potential's slope in the semiconductor's middle is followed in a straight line to the face", "the 4f electrons of Er are held in the core, as for a trivalent atom", "every interface is clean and at 0 K; the search lets the outer 3 to 4 Å of each crystal mix, which for a reactive metal can take up most or all of the contact, as that may be only 11 Å thick", "the search is short and can miss the lowest arrangement, and the barriers have no image lowering or band bending", "the k-mesh is shifted to leave out the zone's centre, so states at a band's very edge aren't sampled; a negative barrier means that the Fermi level lies in the band, and its size is rough", "VASP supplied the band edges' small steps from the k-mesh to the true extrema, and the spin–orbit shift", "the learned potential was given Y in place of Er", "the search could add or remove outer atoms, so the element that meets the contact needn't be the one that usually ends this face"], "electron_barrier_eV": 1.82, "hole_barrier_eV": 1.31, "hse06_band_gap_eV": 3.14, "interface_energy_J_per_m2": 1.71, "interface_energy_with_no_reservoir_J_per_m2": 2.45, "values_are": "means over the cells", "cells_without_a_result": 0, "barrier_standard_error_eV": 0.19, "barrier_standard_error_is": "from the 0.27 eV by which such a contact's cells usually scatter", "chemical_potentials_against_the_elements_eV": {"Si": -0.36, "C": -0.36, "Er": -1.34, "Sb": -1.34}, "cells": [{"contact_face": "(111)", "contact_strains_percent": [6.4, 6.4], "area_angstrom2": 73.7, "formula": "C81Er21Sb16Si81", "electron_barrier_eV": 1.68, "hole_barrier_eV": 1.45, "interface_energy_J_per_m2": 1.86, "rough_electron_barrier_at_the_opposite_face_eV": 1.92, "k_mesh": [4, 4, 1], "largest_force_eV_per_angstrom": 0.064, "relaxation_settled": true, "thickest_mixed_layer_angstrom": 0.0, "contact_atoms": 37, "contact_atoms_over_3.6_angstrom_from_the_semiconductors": 28, "structure_from_the_learned_potential": {"lattice_angstrom": [[9.227, 0.0, 0.0], [-4.614, 7.991, 0.0], [-3.06, -0.873, 38.986]], "species": ["Sb", "Sb", "Sb", "Sb", "Er", "Er", "Er", "Er", "Er", "C", "C", "C", "C", "C", "C", "C", "C", "C", "Si", "Si", "Si", "Si", "Si", "Si", "Si", "Si", "Si", "C", "C", "C", "C", "C", "C", "C", "C", "C", "Si", "Si", "Si", "Si", "Si", "Si", "Si", "Si", "Si", "C", "C", "C", "C", "C", "C", "C", "C", "C", "Si", "Si", "Si", "Si", "Si", "Si", "Si", "Si", "Si", "C", "C", "C", "C", "C", "C", "C", "C", "C", "Si", "Si", "Si", "Si", "Si", "Si", "Si", "Si", "Si", "C", "C", "C", "C", "C", "C", "C", "C", "C", "Si", "Si", "Si", "Si", "Si", "Si", "Si", "Si", "Si", "C", "C", "C", "C", "C", "C", "C", "C", "C", "Si", "Si", "Si", "Si", "Si", "Si", "Si", "Si", "Si", "C", "C", "C", "C", "C", "C", "C", "C", "C", "Si", "Si", "Si", "Si", "Si", "Si", "Si", "Si", "Si", "C", "C", "C", "C", "C", "C", "C", "C", "C", "Si", "Si", "Si", "Si", "Si", "Si", "Si", "Si", "Si", "C", "C", "C", "C", "C", "C", "C", "C", "C", "Si", "Si", "Si", "Si", "Si", "Si", "Si", "Si", "Si", "Er", "Er", "Er", "Er", "Sb", "Sb", "Sb", "Sb", "Er", "Er", "Er", "Er", "Sb", "Sb", "Sb", "Sb", "Er", "Er", "Er", "Er", "Sb", "Sb", "Sb", "Sb", "Er", "Er", "Er", "Er"], "cartesian_positions_angstrom": [[-3.081, 7.095, -14.454], [3.761, 3.14, -14.006], [1.537, 7.006, -14.024], [-0.697, 3.141, -14.004], [1.53, 4.447, -12.323], [6.15, 1.763, -12.238], [-1.338, 6.097, -12.197], [4.4, 6.094, -12.199], [1.534, 1.134, -12.21], [-3.08, 5.336, -10.532], [-1.549, 7.984, -10.536], [-4.61, 7.984, -10.535], [0.029, 5.306, -10.43], [3.04, 5.306, -10.429], [1.534, 2.699, -10.432], [7.612, 2.62, -10.363], [4.684, 2.619, -10.362], [6.148, 0.082, -10.357], [0.043, 7.149, -9.82], [-1.561, 4.373, -9.82], [-0.069, 1.789, -9.823], [3.027, 7.149, -9.82], [4.631, 4.373, -9.82], [3.138, 1.788, -9.823], [-3.079, 7.103, -9.811], [1.535, 4.435, -9.653], [6.148, 1.775, -9.585], [-3.077, 7.101, -7.909], [-0.01, 7.104, -7.899], [0.0, 1.764, -7.9], [3.084, 7.105, -7.899], [-1.547, 4.443, -7.899], [3.073, 1.765, -7.9], [4.62, 4.443, -7.899], [1.536, 4.437, -7.813], [6.15, 1.774, -7.744], [-1.539, 6.213, -7.27], [1.537, 0.886, -7.27], [4.613, 6.213, -7.269], [3.092, 3.539, -7.246], [1.537, 6.233, -7.245], [-0.018, 3.539, -7.246], [4.596, 0.876, -7.223], [6.151, 3.568, -7.222], [7.705, 0.877, -7.223], [1.538, 6.221, -5.351], [4.604, 0.882, -5.335], [3.082, 3.547, -5.351], [4.614, 6.215, -5.363], [7.699, 0.882, -5.335], [6.152, 3.562, -5.335], [-1.538, 6.215, -5.363], [1.538, 0.887, -5.363], [-0.006, 3.547, -5.351], [3.08, 7.1, -4.724], [6.151, 1.775, -4.728], [4.614, 4.443, -4.724], [-3.076, 7.102, -4.735], [0.004, 1.772, -4.724], [-1.538, 4.443, -4.724], [-0.004, 7.1, -4.724], [3.072, 1.772, -4.724], [1.538, 4.438, -4.733], [3.076, 7.103, -2.836], [6.152, 1.776, -2.836], [4.614, 4.44, -2.836], [-3.076, 7.103, -2.836], [0.0, 1.776, -2.836], [-1.538, 4.44, -2.836], [0.0, 7.103, -2.836], [3.076, 1.776, -2.836], [1.538, 4.44, -2.836], [0.0, 0.0, -2.205], [7.69, 2.664, -2.205], [6.152, 5.327, -2.205], [-1.538, 7.991, -2.205], [1.538, 2.664, -2.205], [0.0, 5.327, -2.205], [1.538, 7.991, -2.205], [4.614, 2.664, -2.205], [3.076, 5.327, -2.205], [0.0, 0.0, -0.312], [7.69, 2.664, -0.312], [6.152, 5.327, -0.312], [-1.538, 7.991, -0.312], [1.538, 2.664, -0.312], [0.0, 5.327, -0.312], [1.538, 7.991, -0.312], [4.614, 2.664, -0.312], [3.076, 5.327, -0.312], [3.076, 7.103, 0.312], [6.152, 1.776, 0.312], [4.614, 4.44, 0.312], [-3.076, 7.103, 0.312], [0.0, 1.776, 0.312], [-1.538, 4.44, 0.312], [0.0, 7.103, 0.312], [3.076, 1.776, 0.312], [1.538, 4.44, 0.312], [3.076, 7.103, 2.199], [6.152, 1.776, 2.199], [4.614, 4.44, 2.199], [-3.076, 7.103, 2.199], [0.0, 1.776, 2.199], [-1.538, 4.44, 2.199], [0.0, 7.103, 2.199], [3.076, 1.776, 2.199], [1.538, 4.44, 2.199], [1.538, 6.215, 2.83], [4.614, 0.888, 2.83], [3.076, 3.552, 2.83], [4.614, 6.215, 2.83], [7.69, 0.888, 2.83], [6.152, 3.552, 2.83], [-1.538, 6.215, 2.83], [1.538, 0.888, 2.83], [0.0, 3.552, 2.83], [1.54, 6.216, 4.727], [4.615, 0.891, 4.727], [3.077, 3.552, 4.723], [4.613, 6.216, 4.727], [7.691, 0.888, 4.73], [6.151, 3.551, 4.727], [-1.537, 6.216, 4.727], [1.538, 0.89, 4.727], [0.002, 3.552, 4.727], [3.076, 7.104, 5.355], [6.153, 1.776, 5.354], [4.612, 4.439, 5.35], [-3.077, 7.105, 5.346], [0.001, 1.777, 5.355], [-1.537, 4.438, 5.347], [0.003, 7.106, 5.346], [3.076, 1.78, 5.35], [1.541, 4.439, 5.35], [-3.08, 7.108, 7.232], [-1.537, 4.436, 7.234], [0.006, 7.108, 7.233], [3.076, 1.784, 7.238], [4.609, 4.439, 7.238], [1.544, 4.439, 7.239], [3.076, 7.107, 7.252], [-0.001, 1.778, 7.251], [6.153, 1.778, 7.251], [6.148, 5.327, 7.853], [3.076, 0.007, 7.853], [0.005, 5.327, 7.855], [4.614, 7.994, 7.879], [-1.538, 2.666, 7.881], [1.539, 7.995, 7.881], [4.613, 2.667, 7.882], [1.54, 2.667, 7.883], [3.076, 5.329, 7.883], [6.141, 5.325, 9.733], [3.073, 0.01, 9.732], [0.006, 5.325, 9.736], [4.614, 2.663, 9.786], [3.074, 5.333, 9.786], [1.534, 2.664, 9.786], [4.61, 7.994, 9.791], [7.688, 2.664, 9.794], [1.538, 7.993, 9.795], [-3.045, 7.085, 10.376], [-1.541, 4.48, 10.378], [-0.036, 7.086, 10.378], [3.074, 1.76, 10.444], [4.624, 4.449, 10.445], [1.524, 4.448, 10.446], [0.002, 1.779, 10.449], [3.076, 7.102, 10.451], [6.148, 1.78, 10.451], [3.082, 3.548, 12.937], [1.099, 7.743, 12.894], [-1.532, 3.174, 12.898], [-4.168, 7.746, 12.894], [-1.534, 6.218, 14.329], [5.335, 2.255, 14.691], [0.825, 2.256, 14.69], [3.08, 6.156, 14.681], [0.664, 4.962, 16.258], [3.082, 0.745, 16.258], [5.504, 4.964, 16.255], [7.699, 0.868, 16.321], [3.084, 3.547, 17.96], [0.772, 7.555, 18.034], [-1.532, 3.551, 18.0], [-3.834, 7.554, 18.035], [-1.527, 6.176, 19.719], [0.804, 2.271, 19.696], [3.085, 6.151, 19.703], [5.371, 2.27, 19.696], [0.804, 4.903, 21.469], [3.085, 0.891, 21.415], [5.365, 4.903, 21.469], [7.7, 0.846, 21.418], [-3.737, 7.622, 23.159], [-1.526, 3.509, 22.954], [0.688, 7.627, 23.154], [3.087, 3.426, 23.175]]}, "structure_relaxed_in_r2scan": {"lattice_angstrom": [[9.227, 0.0, 0.0], [-4.614, 7.991, 0.0], [-3.075, -0.875, 38.582]], "species": ["Sb", "Sb", "Sb", "Sb", "Er", "Er", "Er", "Er", "Er", "C", "C", "C", "C", "C", "C", "C", "C", "C", "Si", "Si", "Si", "Si", "Si", "Si", "Si", "Si", "Si", "C", "C", "C", "C", "C", "C", "C", "C", "C", "Si", "Si", "Si", "Si", "Si", "Si", "Si", "Si", "Si", "C", "C", "C", "C", "C", "C", "C", "C", "C", "Si", "Si", "Si", "Si", "Si", "Si", "Si", "Si", "Si", "C", "C", "C", "C", "C", "C", "C", "C", "C", "Si", "Si", "Si", "Si", "Si", "Si", "Si", "Si", "Si", "C", "C", "C", "C", "C", "C", "C", "C", "C", "Si", "Si", "Si", "Si", "Si", "Si", "Si", "Si", "Si", "C", "C", "C", "C", "C", "C", "C", "C", "C", "Si", "Si", "Si", "Si", "Si", "Si", "Si", "Si", "Si", "C", "C", "C", "C", "C", "C", "C", "C", "C", "Si", "Si", "Si", "Si", "Si", "Si", "Si", "Si", "Si", "C", "C", "C", "C", "C", "C", "C", "C", "C", "Si", "Si", "Si", "Si", "Si", "Si", "Si", "Si", "Si", "C", "C", "C", "C", "C", "C", "C", "C", "C", "Si", "Si", "Si", "Si", "Si", "Si", "Si", "Si", "Si", "Er", "Er", "Er", "Er", "Sb", "Sb", "Sb", "Sb", "Er", "Er", "Er", "Er", "Sb", "Sb", "Sb", "Sb", "Er", "Er", "Er", "Er", "Sb", "Sb", "Sb", "Sb", "Er", "Er", "Er", "Er"], "cartesian_positions_angstrom": [[-3.076, 7.102, -14.393], [3.773, 3.134, -13.982], [1.537, 7.026, -13.989], [-0.707, 3.133, -13.98], [1.537, 4.439, -12.311], [6.15, 1.769, -12.212], [-1.337, 6.1, -12.115], [4.41, 6.1, -12.116], [1.537, 1.121, -12.117], [-3.078, 5.346, -10.525], [-1.556, 7.98, -10.524], [-4.6, 7.981, -10.523], [0.035, 5.304, -10.432], [3.037, 5.306, -10.431], [1.535, 2.705, -10.43], [7.609, 2.617, -10.365], [4.69, 2.617, -10.365], [6.149, 0.089, -10.364], [0.052, 7.158, -9.816], [-1.562, 4.364, -9.817], [-0.077, 1.793, -9.816], [3.021, 7.158, -9.816], [4.634, 4.364, -9.818], [3.149, 1.792, -9.816], [-3.078, 7.102, -9.789], [1.537, 4.438, -9.655], [6.15, 1.775, -9.579], [-3.077, 7.102, -7.898], [-0.01, 7.105, -7.899], [0.0, 1.766, -7.898], [3.083, 7.105, -7.898], [-1.546, 4.444, -7.9], [3.073, 1.766, -7.899], [4.62, 4.444, -7.9], [1.537, 4.438, -7.82], [6.151, 1.775, -7.747], [-1.536, 6.212, -7.266], [1.537, 0.89, -7.265], [4.61, 6.213, -7.266], [3.091, 3.541, -7.249], [1.537, 6.232, -7.248], [-0.017, 3.542, -7.248], [4.599, 0.879, -7.224], [6.151, 3.567, -7.224], [7.703, 0.878, -7.224], [1.538, 6.222, -5.352], [4.604, 0.882, -5.335], [3.082, 3.547, -5.352], [4.614, 6.215, -5.36], [7.699, 0.882, -5.335], [6.152, 3.562, -5.336], [-1.538, 6.215, -5.36], [1.538, 0.887, -5.36], [-0.006, 3.547, -5.352], [3.08, 7.101, -4.723], [6.151, 1.775, -4.728], [4.614, 4.443, -4.723], [-3.076, 7.102, -4.732], [0.003, 1.772, -4.723], [-1.539, 4.443, -4.723], [-0.004, 7.101, -4.723], [3.072, 1.772, -4.723], [1.538, 4.439, -4.733], [3.076, 7.103, -2.836], [6.152, 1.776, -2.836], [4.614, 4.44, -2.836], [-3.076, 7.103, -2.836], [0.0, 1.776, -2.836], [-1.538, 4.44, -2.836], [0.0, 7.103, -2.836], [3.076, 1.776, -2.836], [1.538, 4.44, -2.836], [0.0, 0.0, -2.205], [7.69, 2.664, -2.205], [6.152, 5.327, -2.205], [-1.538, 7.991, -2.205], [1.538, 2.664, -2.205], [0.0, 5.327, -2.205], [1.538, 7.991, -2.205], [4.614, 2.664, -2.205], [3.076, 5.327, -2.205], [0.0, 0.0, -0.312], [7.69, 2.664, -0.312], [6.152, 5.327, -0.312], [-1.538, 7.991, -0.312], [1.538, 2.664, -0.312], [0.0, 5.327, -0.312], [1.538, 7.991, -0.312], [4.614, 2.664, -0.312], [3.076, 5.327, -0.312], [3.076, 7.103, 0.312], [6.152, 1.776, 0.312], [4.614, 4.44, 0.312], [-3.076, 7.103, 0.312], [0.0, 1.776, 0.312], [-1.538, 4.44, 0.312], [0.0, 7.103, 0.312], [3.076, 1.776, 0.312], [1.538, 4.44, 0.312], [3.076, 7.103, 2.199], [6.152, 1.776, 2.199], [4.614, 4.44, 2.199], [-3.076, 7.103, 2.199], [0.0, 1.776, 2.199], [-1.538, 4.44, 2.199], [0.0, 7.103, 2.199], [3.076, 1.776, 2.199], [1.538, 4.44, 2.199], [1.538, 6.215, 2.83], [4.614, 0.888, 2.83], [3.076, 3.552, 2.83], [4.614, 6.215, 2.83], [7.69, 0.888, 2.83], [6.152, 3.552, 2.83], [-1.538, 6.215, 2.83], [1.538, 0.888, 2.83], [0.0, 3.552, 2.83], [1.54, 6.214, 4.729], [4.615, 0.89, 4.729], [3.077, 3.551, 4.728], [4.613, 6.215, 4.729], [7.69, 0.888, 4.734], [6.15, 3.55, 4.729], [-1.537, 6.215, 4.727], [1.538, 0.89, 4.729], [0.003, 3.551, 4.729], [3.076, 7.103, 5.361], [6.152, 1.776, 5.362], [4.612, 4.438, 5.356], [-3.077, 7.105, 5.348], [0.0, 1.776, 5.361], [-1.538, 4.437, 5.347], [0.003, 7.105, 5.348], [3.076, 1.778, 5.355], [1.541, 4.438, 5.355], [-3.079, 7.106, 7.238], [-1.537, 4.436, 7.237], [0.005, 7.106, 7.237], [3.076, 1.781, 7.251], [4.61, 4.437, 7.251], [1.544, 4.437, 7.249], [3.076, 7.104, 7.262], [0.001, 1.776, 7.261], [6.151, 1.777, 7.265], [6.151, 5.327, 7.855], [3.077, 0.002, 7.855], [0.003, 5.326, 7.854], [4.615, 7.991, 7.891], [-1.537, 2.666, 7.89], [1.537, 7.991, 7.891], [4.61, 2.667, 7.897], [1.54, 2.666, 7.894], [3.076, 5.325, 7.894], [6.157, 5.33, 9.751], [3.077, -0.005, 9.751], [-0.001, 5.329, 9.75], [4.615, 2.664, 9.811], [3.076, 5.332, 9.8], [1.535, 2.663, 9.8], [4.616, 7.991, 9.8], [7.69, 2.667, 9.801], [1.537, 7.991, 9.802], [-3.038, 7.082, 10.362], [-1.535, 4.483, 10.354], [-0.035, 7.08, 10.354], [3.071, 1.745, 10.458], [4.639, 4.46, 10.458], [1.515, 4.454, 10.464], [0.0, 1.776, 10.463], [3.077, 7.105, 10.464], [6.155, 1.776, 10.464], [3.081, 3.548, 12.765], [1.209, 7.795, 12.7], [-1.529, 3.051, 12.703], [-4.276, 7.802, 12.701], [-1.527, 6.213, 13.803], [5.363, 2.234, 14.511], [0.805, 2.237, 14.515], [3.083, 6.181, 14.511], [0.697, 4.934, 15.999], [3.083, 0.784, 15.994], [5.476, 4.937, 15.993], [7.697, 0.88, 16.17], [3.083, 3.55, 17.676], [0.742, 7.532, 17.754], [-1.531, 3.586, 17.736], [-3.805, 7.531, 17.752], [-1.532, 6.199, 19.43], [0.799, 2.254, 19.4], [3.08, 6.172, 19.415], [5.364, 2.254, 19.4], [0.79, 4.89, 21.133], [3.08, 0.899, 21.109], [5.363, 4.891, 21.133], [7.694, 0.876, 21.084], [-3.767, 7.603, 22.823], [-1.539, 3.543, 22.667], [0.696, 7.603, 22.82], [3.077, 3.461, 22.839]]}}, {"contact_face": "(111)", "contact_strains_percent": [-6.2, -6.2], "area_angstrom2": 57.4, "formula": "C63Er16Sb12Si63", "electron_barrier_eV": 1.97, "hole_barrier_eV": 1.17, "interface_energy_J_per_m2": 1.57, "rough_electron_barrier_at_the_opposite_face_eV": 2.2, "k_mesh": [4, 4, 1], "largest_force_eV_per_angstrom": 0.044, "relaxation_settled": true, "thickest_mixed_layer_angstrom": 0.0, "contact_atoms": 28, "contact_atoms_over_3.6_angstrom_from_the_semiconductors": 20, "structure_from_the_learned_potential": {"lattice_angstrom": [[-1.538, 7.991, 0.0], [-6.152, -5.327, 0.0], [0.784, 0.444, 36.748]], "species": ["Sb", "Sb", "Sb", "Sb", "Er", "Er", "Er", "Er", "C", "C", "C", "C", "C", "C", "C", "Si", "Si", "Si", "Si", "Si", "Si", "Si", "C", "C", "C", "C", "C", "C", "C", "Si", "Si", "Si", "Si", "Si", "Si", "Si", "C", "C", "C", "C", "C", "C", "C", "Si", "Si", "Si", "Si", "Si", "Si", "Si", "C", "C", "C", "C", "C", "C", "C", "Si", "Si", "Si", "Si", "Si", "Si", "Si", "C", "C", "C", "C", "C", "C", "C", "Si", "Si", "Si", "Si", "Si", "Si", "Si", "C", "C", "C", "C", "C", "C", "C", "Si", "Si", "Si", "Si", "Si", "Si", "Si", "C", "C", "C", "C", "C", "C", "C", "Si", "Si", "Si", "Si", "Si", "Si", "Si", "C", "C", "C", "C", "C", "C", "C", "Si", "Si", "Si", "Si", "Si", "Si", "Si", "C", "C", "C", "C", "C", "C", "C", "Si", "Si", "Si", "Si", "Si", "Si", "Si", "Er", "Er", "Er", "Er", "Sb", "Sb", "Sb", "Sb", "Er", "Er", "Er", "Er", "Sb", "Sb", "Sb", "Sb", "Er", "Er", "Er", "Er"], "cartesian_positions_angstrom": [[-2.267, 4.707, -14.331], [-5.567, 2.274, -14.325], [-4.491, -1.653, -14.331], [-1.546, 0.895, -14.138], [-4.62, 4.443, -12.408], [-1.692, 6.761, -12.281], [-6.557, -2.167, -12.277], [-4.08, 0.741, -12.276], [-6.155, -0.003, -10.586], [-3.113, 5.358, -10.453], [-4.572, 2.674, -10.453], [-4.628, -2.712, -10.453], [-3.086, 0.015, -10.33], [-1.523, 2.66, -10.328], [-1.552, 7.974, -10.33], [-4.62, -0.931, -9.825], [-6.119, 1.79, -9.826], [-1.574, 4.461, -9.824], [-3.043, 1.809, -9.748], [-6.143, -3.602, -9.749], [-1.589, -0.876, -9.749], [-4.616, 4.436, -9.716], [-4.632, -0.896, -7.903], [-6.139, 1.762, -7.904], [-1.536, 4.456, -7.903], [-3.079, 1.781, -7.849], [-1.544, -0.895, -7.849], [-6.146, -3.556, -7.85], [-4.616, 4.437, -7.847], [-6.159, -1.776, -7.257], [-4.614, 0.878, -7.259], [-1.533, 6.218, -7.257], [-3.088, -1.769, -7.242], [-6.155, 3.534, -7.242], [-3.063, 3.555, -7.242], [-1.539, 0.886, -7.235], [-1.538, 0.887, -5.341], [-3.072, 3.556, -5.346], [-6.154, -1.775, -5.353], [-1.535, 6.216, -5.353], [-3.082, -1.775, -5.346], [-4.614, 0.884, -5.354], [-6.149, 3.544, -5.346], [-6.151, -3.553, -4.73], [-1.535, 4.442, -4.728], [-4.618, -0.888, -4.728], [-6.15, 1.771, -4.728], [-1.538, -0.89, -4.73], [-3.076, 1.775, -4.73], [-4.614, 4.439, -4.728], [-6.152, -3.552, -2.836], [-1.538, 4.44, -2.836], [-4.614, -0.888, -2.836], [-6.152, 1.776, -2.836], [-1.538, -0.888, -2.836], [-3.076, 1.776, -2.836], [-4.614, 4.44, -2.836], [-4.614, -2.664, -2.205], [-6.152, 0.0, -2.205], [-3.076, 0.0, -2.205], [-4.614, 2.664, -2.205], [0.0, 0.0, -2.205], [-1.538, 2.664, -2.205], [-3.076, 5.327, -2.205], [-4.614, -2.664, -0.312], [-6.152, 0.0, -0.312], [-3.076, 0.0, -0.312], [-4.614, 2.664, -0.312], [0.0, 0.0, -0.312], [-1.538, 2.664, -0.312], [-3.076, 5.327, -0.312], [-6.152, -3.552, 0.312], [-1.538, 4.44, 0.312], [-4.614, -0.888, 0.312], [-6.152, 1.776, 0.312], [-1.538, -0.888, 0.312], [-3.076, 1.776, 0.312], [-4.614, 4.44, 0.312], [-6.152, -3.552, 2.199], [-1.538, 4.44, 2.199], [-4.614, -0.888, 2.199], [-6.152, 1.776, 2.199], [-1.538, -0.888, 2.199], [-3.076, 1.776, 2.199], [-4.614, 4.44, 2.199], [-1.538, 0.888, 2.83], [-3.076, 3.552, 2.83], [-6.152, -1.776, 2.83], [-1.538, 6.215, 2.83], [-3.076, -1.776, 2.83], [-4.614, 0.888, 2.83], [-6.152, 3.552, 2.83], [-1.534, 0.884, 4.728], [-3.076, 3.551, 4.725], [-6.151, -1.774, 4.733], [-1.543, 6.216, 4.727], [-3.072, -1.769, 4.727], [-4.615, 0.89, 4.725], [-6.149, 3.555, 4.725], [-6.15, -3.555, 5.351], [-1.543, 4.442, 5.351], [-4.61, -0.883, 5.351], [-6.158, 1.777, 5.343], [-1.537, -0.887, 5.366], [-3.071, 1.772, 5.343], [-4.61, 4.448, 5.344], [-6.16, 1.772, 7.228], [-3.064, 1.77, 7.229], [-4.612, 4.453, 7.23], [-1.546, 4.445, 7.241], [-4.605, -0.88, 7.241], [-6.149, -3.56, 7.241], [-1.536, -0.886, 7.28], [-4.612, 2.665, 7.808], [-6.151, -0.007, 7.86], [-4.62, -2.657, 7.861], [-1.529, 2.67, 7.86], [-7.679, 2.662, 7.901], [-3.076, 0.01, 7.901], [-3.082, 5.324, 7.902], [-4.616, 2.666, 9.659], [-6.141, -0.026, 9.743], [-1.522, 2.689, 9.742], [-4.646, -2.658, 9.745], [-3.074, 0.031, 9.841], [-7.666, 2.647, 9.842], [-3.103, 5.314, 9.845], [-3.083, 1.882, 10.365], [-4.705, 4.384, 10.366], [-6.058, 1.728, 10.368], [-6.169, -3.538, 10.46], [-1.516, 4.444, 10.461], [-4.619, -0.904, 10.462], [-1.538, -0.887, 10.489], [-7.118, 2.469, 12.86], [-3.528, 4.933, 12.856], [-3.189, 0.6, 12.862], [-6.143, -1.771, 13.02], [-5.476, 0.541, 14.787], [-2.332, 2.98, 14.775], [-4.473, -3.516, 14.777], [-1.54, -0.886, 14.901], [-1.553, 5.288, 16.718], [-4.591, 2.669, 16.756], [-0.712, 1.35, 16.706], [-3.883, -1.312, 16.723], [-6.9, 2.224, 18.615], [-3.847, 4.902, 18.661], [-6.182, -1.766, 18.636], [-3.037, 0.858, 18.618], [-2.347, 3.028, 20.556], [-5.364, 0.449, 20.508], [-1.435, -0.877, 20.566], [-4.661, -3.487, 20.55]]}, "structure_relaxed_in_r2scan": {"lattice_angstrom": [[-1.538, 7.991, 0.0], [-6.152, -5.327, 0.0], [0.784, 0.445, 36.491]], "species": ["Sb", "Sb", "Sb", "Sb", "Er", "Er", "Er", "Er", "C", "C", "C", "C", "C", "C", "C", "Si", "Si", "Si", "Si", "Si", "Si", "Si", "C", "C", "C", "C", "C", "C", "C", "Si", "Si", "Si", "Si", "Si", "Si", "Si", "C", "C", "C", "C", "C", "C", "C", "Si", "Si", "Si", "Si", "Si", "Si", "Si", "C", "C", "C", "C", "C", "C", "C", "Si", "Si", "Si", "Si", "Si", "Si", "Si", "C", "C", "C", "C", "C", "C", "C", "Si", "Si", "Si", "Si", "Si", "Si", "Si", "C", "C", "C", "C", "C", "C", "C", "Si", "Si", "Si", "Si", "Si", "Si", "Si", "C", "C", "C", "C", "C", "C", "C", "Si", "Si", "Si", "Si", "Si", "Si", "Si", "C", "C", "C", "C", "C", "C", "C", "Si", "Si", "Si", "Si", "Si", "Si", "Si", "C", "C", "C", "C", "C", "C", "C", "Si", "Si", "Si", "Si", "Si", "Si", "Si", "Er", "Er", "Er", "Er", "Sb", "Sb", "Sb", "Sb", "Er", "Er", "Er", "Er", "Sb", "Sb", "Sb", "Sb", "Er", "Er", "Er", "Er"], "cartesian_positions_angstrom": [[-2.269, 4.698, -14.289], [-5.563, 2.276, -14.279], [-4.476, -1.645, -14.281], [-1.541, 0.888, -14.063], [-4.613, 4.435, -12.351], [-1.696, 6.665, -12.174], [-6.481, -2.172, -12.194], [-4.144, 0.781, -12.177], [-6.153, 0.0, -10.61], [-3.109, 5.356, -10.463], [-4.572, 2.678, -10.463], [-4.624, -2.71, -10.462], [-3.081, 0.012, -10.33], [-1.525, 2.661, -10.33], [-1.549, 7.983, -10.332], [-4.609, -0.929, -9.818], [-6.122, 1.803, -9.819], [-1.574, 4.451, -9.819], [-3.037, 1.808, -9.742], [-6.145, -3.602, -9.738], [-1.586, -0.869, -9.741], [-4.614, 4.438, -9.712], [-4.634, -0.893, -7.901], [-6.139, 1.763, -7.901], [-1.534, 4.459, -7.901], [-3.079, 1.782, -7.851], [-1.544, -0.892, -7.851], [-6.146, -3.553, -7.849], [-4.614, 4.44, -7.853], [-6.159, -1.773, -7.253], [-4.614, 0.882, -7.254], [-1.534, 6.22, -7.253], [-3.087, -1.767, -7.243], [-6.155, 3.539, -7.242], [-3.064, 3.556, -7.243], [-1.539, 0.888, -7.236], [-1.539, 0.888, -5.343], [-3.072, 3.558, -5.347], [-6.155, -1.773, -5.351], [-1.536, 6.217, -5.351], [-3.084, -1.775, -5.347], [-4.615, 0.884, -5.351], [-6.149, 3.545, -5.347], [-6.152, -3.551, -4.728], [-1.535, 4.443, -4.725], [-4.619, -0.887, -4.725], [-6.151, 1.772, -4.725], [-1.538, -0.888, -4.728], [-3.076, 1.776, -4.728], [-4.614, 4.44, -4.727], [-6.152, -3.552, -2.836], [-1.538, 4.44, -2.836], [-4.614, -0.888, -2.836], [-6.152, 1.776, -2.836], [-1.538, -0.888, -2.836], [-3.076, 1.776, -2.836], [-4.614, 4.44, -2.836], [-4.614, -2.664, -2.205], [-6.152, 0.0, -2.205], [-3.076, 0.0, -2.205], [-4.614, 2.664, -2.205], [0.0, 0.0, -2.205], [-1.538, 2.664, -2.205], [-3.076, 5.327, -2.205], [-4.614, -2.664, -0.312], [-6.152, 0.0, -0.312], [-3.076, 0.0, -0.312], [-4.614, 2.664, -0.312], [0.0, 0.0, -0.312], [-1.538, 2.664, -0.312], [-3.076, 5.327, -0.312], [-6.152, -3.552, 0.312], [-1.538, 4.44, 0.312], [-4.614, -0.888, 0.312], [-6.152, 1.776, 0.312], [-1.538, -0.888, 0.312], [-3.076, 1.776, 0.312], [-4.614, 4.44, 0.312], [-6.152, -3.552, 2.199], [-1.538, 4.44, 2.199], [-4.614, -0.888, 2.199], [-6.152, 1.776, 2.199], [-1.538, -0.888, 2.199], [-3.076, 1.776, 2.199], [-4.614, 4.44, 2.199], [-1.538, 0.888, 2.83], [-3.076, 3.552, 2.83], [-6.152, -1.776, 2.83], [-1.538, 6.215, 2.83], [-3.076, -1.776, 2.83], [-4.614, 0.888, 2.83], [-6.152, 3.552, 2.83], [-1.536, 0.884, 4.728], [-3.076, 3.55, 4.724], [-6.152, -1.775, 4.733], [-1.542, 6.217, 4.727], [-3.072, -1.771, 4.728], [-4.615, 0.89, 4.724], [-6.149, 3.553, 4.724], [-6.15, -3.557, 5.352], [-1.544, 4.442, 5.352], [-4.609, -0.884, 5.352], [-6.156, 1.776, 5.347], [-1.537, -0.887, 5.37], [-3.073, 1.772, 5.347], [-4.611, 4.446, 5.347], [-6.157, 1.774, 7.233], [-3.068, 1.772, 7.234], [-4.612, 4.45, 7.233], [-1.546, 4.445, 7.241], [-4.604, -0.881, 7.242], [-6.149, -3.562, 7.243], [-1.537, -0.887, 7.289], [-4.612, 2.666, 7.828], [-6.149, -0.008, 7.86], [-4.622, -2.658, 7.861], [-1.529, 2.67, 7.862], [-7.677, 2.659, 7.908], [-3.077, 0.012, 7.908], [-3.082, 5.321, 7.906], [-4.612, 2.67, 9.687], [-6.137, -0.021, 9.74], [-1.522, 2.69, 9.741], [-4.643, -2.659, 9.743], [-3.071, 0.034, 9.845], [-7.664, 2.644, 9.852], [-3.102, 5.319, 9.848], [-3.068, 1.894, 10.407], [-4.713, 4.398, 10.39], [-6.052, 1.717, 10.394], [-6.173, -3.541, 10.451], [-1.516, 4.453, 10.446], [-4.612, -0.905, 10.449], [-1.541, -0.885, 10.478], [-7.198, 2.523, 12.764], [-3.437, 4.921, 12.777], [-3.228, 0.509, 12.773], [-6.137, -1.786, 12.891], [-5.498, 0.516, 14.703], [-2.307, 2.956, 14.7], [-4.484, -3.528, 14.684], [-1.549, -0.908, 14.846], [-1.559, 5.287, 16.62], [-4.583, 2.661, 16.61], [-0.7, 1.337, 16.603], [-3.9, -1.315, 16.606], [-6.881, 2.226, 18.488], [-3.857, 4.887, 18.528], [-6.187, -1.777, 18.512], [-3.041, 0.844, 18.479], [-2.361, 3.008, 20.412], [-5.363, 0.442, 20.375], [-1.408, -0.888, 20.415], [-4.673, -3.467, 20.418]]}}], "notes_on_the_results": {"notes": ["the search could add or remove atoms at the chemical potentials given, as if from a reservoir, and the interface energy includes what that gained; had the two crystals been their only source, with pure elements left over, the same cells would give 2.45 J/m², or less if those elements reacted in turn"]}, "run_times": ["structure search with the learned potential PET-MAD, 2 runs (154 to 199 atoms): 695 to 967 s each on 16 vCPUs (AMD EPYC, Intel Xeon).", "r²SCAN relaxation in our DFT code, 2 runs (154 to 199 atoms): 100 to 320 s each on 16 vCPUs (AMD EPYC, Intel Xeon).", "r²SCAN single point in our DFT code (199 atoms): 827 s on 16 vCPUs (AMD EPYC).", "r²SCAN single point in our DFT code (154 atoms): 105 s on 16 vCPUs (AMD EPYC)."]}